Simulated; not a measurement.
{"formula": "RuGe2", "space_group": "C2/m", "property": "elastic stiffness", "method": {"name": "r²SCAN, from the stresses under strains of about 1% with the atoms relaxed, at 0 K", "program": "dft", "known_error": "In our tests of r²SCAN on semiconductors and insulators without moments, the bulk modulus was typically 6% from the measured one (167 crystals), and the shear modulus 4%, mostly too high (57). The strained cells have tetrahedra with Blöchl's correction."}, "notes": ["The constants are the independent ones, in Voigt's notation, with x along a and y in the plane of a and b.", "The first three moduli are a polycrystal's, as Hill's means of Reuss's and Voigt's bounds, and they give the sound speeds and the Debye temperature. The hydrostatic bulk modulus is a single crystal's, in the limit of zero pressure. The minimum conductivity is Cahill's estimate of what vibrations alone would carry in the same solid fully disordered, at high temperature, and isn't the crystal's.", "An elastically stable crystal can still have unstable vibrations.", "The remaining notes are on the crystal's structure and ground state.", "In an intermetallic compound, boride, carbide or silicide of a transition metal, the gap in r²SCAN can be too wide as well as too narrow."], "values": {"bulk_modulus_GPa": 150, "shear_modulus_GPa": 99.1, "young_modulus_GPa": 244, "poisson_ratio": 0.23, "elastically_stable": true, "elastic_constants_GPa": {"C11": 411, "C12": 87.2, "C13": 82.4, "C22": 209, "C23": 84.2, "C33": 275, "C44": 101, "C55": 123, "C66": 83.4, "C15": -10.6, "C25": -22.8, "C35": -11.6, "C46": -26.1}, "density_g_per_cm3": 8.5, "hydrostatic_bulk_modulus_GPa": 144, "bulk_modulus_bounds_GPa": [144, 156], "shear_modulus_bounds_GPa": [94.0, 104], "universal_anisotropy_index": 0.63, "bulk_over_shear_modulus": 1.51, "young_moduli_along_x_y_z_GPa": [365, 171, 235], "linear_compressibilities_along_x_y_z_per_TPa": [1.28, 3.45, 2.24], "longitudinal_sound_speed_km_per_s": 5.76, "transverse_sound_speed_km_per_s": 3.41, "mean_sound_speed_km_per_s": 3.78, "debye_temperature_K": 446, "minimum_lattice_thermal_conductivity_W_per_m_K": 1.1}, "structure": {"cell": {"a": 8.765, "b": 3.176, "c": 7.358, "beta": 109.95}, "sites": [["Ru", "4i", 0.1424, 0, 0.2077], ["Ge", "4i", 0.1545, 0, 0.8591], ["Ge", "4i", 0.3778, 0, 0.5407]], "relaxed_in": "r²SCAN", "starting_structure": "a calculated one from the Alexandria database"}, "ground_state": {"method": "r²SCAN", "program": "dft", "energy_above_hull_meV_per_atom": 86, "magnetic_order": "none"}, "notes_on_the_results": {"notes": ["The remaining notes are on the crystal's structure and ground state.", "Another structure of this formula, one built by analogy with a form of OsGe₂, in space group C2/m too but with its atoms arranged differently, lies 40 meV per atom below the crystal."]}, "run_times": {"this_property": ["r²SCAN relaxation in a fixed cell for the elastic constants, 8 runs (6 atoms, 21×21×21 k-mesh): from 74 s (4 steps) to 3.0 min (6 steps) on 16 vCPUs, summing to 15 min."]}}